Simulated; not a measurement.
{"formula": "Ag2CdSnSeS3", "space_group": "Cm", "property": "Seebeck coefficient against doping and temperature", "of": {"carriers": "electrons"}, "method": {"name": "Boltzmann equation at a constant relaxation time, on r²SCAN's bands with spin–orbit coupling and without rVV10", "program": "The DFT code and BoltzTraP2 26.3.1", "known_error": "In our tests on 18 doped crystals with gaps under 1 eV in r²SCAN, it missed 76 measured coefficients by 24 μV/K in the median, and nine in ten by under 100."}, "notes": ["BoltzTraP2 interpolated the bands from 331 k-points that symmetry leaves distinct, and misses further points near the edges by about 1 meV.", "The undoped values hang on the gap, and the coefficient above all on the assumption that electrons and holes have the same relaxation time. At 300 K they hold only for a perfect crystal, since a real one's defects can outnumber so few carriers. At 300 K the coefficient can be tens of μV/K off, since the sums count no state over 18 kT from the Fermi level.", "Each mass is that of one parabolic band with as many electrons and the same conductivity or Seebeck coefficient. Those are of the electrons alone, and count the undoped crystal's own among them.", "The values without an axis are for grains of all orientations side by side. In so low a symmetry the axes are the conductivity's principal ones, which are found anew at each doping and temperature.", "While one sign of carrier conducts, the coefficient depends on how the relaxation time changes with energy, and not on its length. The second set of values has scattering in proportion to the density of states, which in doped crystals missed measurements by more, nearly always falling short, and sometimes had the wrong sign.", "The highest power factor is sought among the dopings of 10¹⁷ to 10²¹ per cm³ that give the coefficient the carriers' own sign, and leave the Fermi level within 0.5 eV of the gap.", "Doping only moves the Fermi level in the static crystal's bands, which is crude at 10²¹ per cm³. Phonon drag and polarons are left out, and whether the crystal can be so doped or so heated isn't calculated.", "The remaining notes are on the crystal's structure and ground state.", "r²SCAN+rVV10 puts Cu's and Ag's filled d levels too high, so such a compound's gap is typically 0.6 to 1.1 eV too narrow, and can close."], "caution": "Some of these results are doubtful; see the notes after them.", "structure": {"cell": {"a": 8.214, "b": 8.092, "c": 7.252, "beta": 124.16}, "sites": [["Ag", "4b", 0, 0.2295, 0], ["Cd", "2a", 0.4849, 0, 0.481], ["Sn", "2a", 0.9853, 0, 0.4856], ["Se", "2a", 0.3576, 0, 0.7452], ["S", "2a", 0.8603, 0, 0.7182], ["S", "4b", 0.3681, 0.261, 0.2417]], "relaxed_in": "r²SCAN+rVV10", "starting_structure": "a calculated one from the Open Quantum Materials Database"}, "values": {"net_doping_per_cm3": [1e+18, 1e+19, 1e+20, 1e+21], "seebeck_coefficient_microvolt_per_K": {"300 K": [-223, -80, -26, null], "600 K": [-313, -146, -51, null], "900 K": [-234, -193, -78, null]}, "seebeck_coefficient_with_scattering_by_density_of_states_microvolt_per_K": {"300 K": [-168, -38, -2, null], "600 K": [-251, -84, -6, null], "900 K": [-237, -124, -13, null]}, "seebeck_coefficient_by_axis_microvolt_per_K": {"best conducting": {"300 K": [-223, -80, -25, null], "600 K": [-315, -146, -51, null], "900 K": [-182, -194, -78, null]}, "second": {"300 K": [-222, -78, -25, null], "600 K": [-308, -144, -50, null], "900 K": [-268, -188, -76, null]}, "third": {"300 K": [-225, -82, -27, null], "600 K": [-317, -149, -53, null], "900 K": [-255, -198, -80, null]}}, "conductivity_over_relaxation_time_1e18_per_ohm_m_s": {"300 K": [0.21, 1.8, 11, null], "600 K": [0.19, 1.6, 10, null], "900 K": [0.39, 1.5, 10, null]}, "conductivity_over_relaxation_time_by_axis_1e18_per_ohm_m_s": {"best conducting": {"300 K": [0.23, 1.9, 11, null], "600 K": [0.2, 1.8, 11, null], "900 K": [0.42, 1.6, 11, null]}, "second": {"300 K": [0.22, 1.8, 10, null], "600 K": [0.19, 1.7, 10, null], "900 K": [0.41, 1.5, 9.7, null]}, "third": {"300 K": [0.19, 1.6, 10, null], "600 K": [0.17, 1.5, 10, null], "900 K": [0.35, 1.4, 9.6, null]}}, "undoped_seebeck_coefficient_microvolt_per_K": {"300 K": -594, "600 K": -307, "900 K": -204}, "undoped_seebeck_coefficient_with_scattering_by_density_of_states_microvolt_per_K": {"300 K": -852, "600 K": -410, "900 K": -259}, "undoped_seebeck_coefficient_by_axis_microvolt_per_K": {"best conducting": {"300 K": -356, "600 K": -197, "900 K": -127}, "second": {"300 K": -842, "600 K": -401, "900 K": -259}, "third": {"300 K": -655, "600 K": -341, "900 K": -237}}, "undoped_conductivity_over_relaxation_time_1e18_per_ohm_m_s": {"300 K": 6.9e-05, "600 K": 0.032, "900 K": 0.32}, "undoped_conductivity_over_relaxation_time_by_axis_1e18_per_ohm_m_s": {"best conducting": {"300 K": 8.3e-05, "600 K": 0.036, "900 K": 0.35}, "second": {"300 K": 6.5e-05, "600 K": 0.031, "900 K": 0.32}, "third": {"300 K": 5.9e-05, "600 K": 0.028, "900 K": 0.28}}, "undoped_carriers_of_each_sign_per_cm3": {"300 K": 270000000000000.0, "600 K": 1.5e+17, "900 K": 1.7e+18}, "fermi_level_above_the_conduction_band_bottom_eV": {"300 K": [0.01, 0.12, 0.43, null], "600 K": [-0.06, 0.1, 0.42, null], "900 K": [-0.08, 0.06, 0.4, null]}, "conductivity_mass_in_electron_masses": {"300 K": [0.13, 0.16, 0.27, null], "600 K": [0.15, 0.17, 0.27, null], "900 K": [0.18, 0.19, 0.28, null]}, "seebeck_mass_in_electron_masses": {"300 K": [0.12, 0.13, 0.18, null], "600 K": [0.13, 0.14, 0.19, null], "900 K": [0.14, 0.15, 0.19, null]}, "highest_power_factor_over_relaxation_time_1e10_W_per_m_K2_s": {"300 K": 1.3, "600 K": 3.5, "900 K": 6.5}, "doping_at_that_power_factor_per_cm3": {"300 K": 4e+18, "600 K": 1e+19, "900 K": 3e+19}, "seebeck_coefficient_at_that_power_factor_microvolt_per_K": {"300 K": -134, "600 K": -132, "900 K": -126}, "gap_of_these_bands_eV": 0.52}, "ground_state": {"method": "r²SCAN+rVV10", "program": "dft", "energy_above_hull_meV_per_atom": 23, "magnetic_order": "none"}, "notes_on_the_results": {"notes": ["The undoped crystal's own electrons and holes change the coefficient by 10 μV/K or more up to 10¹⁸ per cm³ at 900 K, and the second set's often at heavier doping and lower temperature too. Those values hang on the gap, and on giving electrons and holes the same relaxation time. r²SCAN usually makes a gap too narrow. HSE06 gives these bands a gap of 1.14 eV.", "The bands have a gap of 0.52 eV, against a gap of 0.52 eV without spin–orbit coupling.", "Within 0.3 eV of their bottom, the conduction bands have minima at Γ (one valley).", "A null Seebeck coefficient at one doping is where the Fermi level would lie over 0.5 eV beyond the gap, which wasn't calculated."]}, "run_times": {"this_property": ["r²SCAN single point, 2 runs (8 atoms): 11 s (60 k-points) and 22 s (180 k-points) on 4 vCPUs (AMD EPYC).", "r²SCAN single point with band energies (8 atoms, 128 k-points, bands at 172 k-points): 14 s on 16 vCPUs (AMD EPYC).", "r²SCAN single point with band energies (8 atoms, 128 k-points, bands at 5 k-points): 18 s on 4 vCPUs (AMD EPYC).", "r²SCAN+SOC single point with band energies, 4 runs (8 atoms, 100 k-points): from 23 s (bands at 29 k-points) to 50 s (bands at 166 k-points) on 16 vCPUs (AMD EPYC), summing to 2.5 min.", "BoltzTraP2, band interpolation and Boltzmann transport (8 atoms, 10 bands, 331 irreducible k-points): 17 s on 4 vCPUs (AMD EPYC).", "BoltzTraP2, band interpolation and search for valleys (8 atoms, 10 bands, 331 irreducible k-points): 14 s on 4 vCPUs (AMD EPYC).", "Together these used 49 vCPU-minutes."]}}